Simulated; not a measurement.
{"material": "A free film of monoclinic (P2₁/c) ZrO2 with (111) faces, 5 layers of cations thick, at its crystal's own lattice, with 4 × (O added as a peroxide) on each face of the cell", "series": ["A free film of monoclinic (P2₁/c) ZrO2 with (111) faces, 5 layers of cations thick, at its crystal's own lattice, with both faces ended alike. What changes is the ending.", "A free film of a compound in the phase monoclinic (P2₁/c) with (111) faces, 5 layers of cations thick, at its crystal's own lattice, with 4 × (O added as a peroxide) on each face of the cell. What changes is the compound.", "A free film of ZrO2 with faces that come from the fluorite cube's {111}, 5 layers of cations thick, at its crystal's own lattice, with 4 × (O added as a peroxide) on each face of the cell. What changes is the phase and its face.", "A free film of monoclinic (P2₁/c) ZrO2 with (111) faces, 5 layers of cations thick, at its crystal's own lattice, with n × (O added as a peroxide) on each face of the cell. What changes is the number n."], "method": "Plane-wave PAW DFT in VASP 6.6.1, with static nuclei and a 600 eV cutoff, on a neutral periodic film of Zr20O48 with 14 Å of vacuum and a dipole correction. It was cut from the crystal's r²SCAN+rVV10 structure (indexed on a cell of 5.130, 5.234 and 5.291 Å at 90.0°, 99.1° and 90.0°), with a face of 7.328 × 7.442 Å at 115.0°. Energies are on a 1×2 k-mesh that is shifted off Γ. Levels are on a 2×2 one with Γ, which can miss a band's edge, and so are HSE06's energies, as differences from r²SCAN+rVV10's. One-shot HSE06 is HSE06's energy and levels on r²SCAN+rVV10's orbitals, without self-consistency. There is no vibrational energy, substrate or electrode. The learned potential PET-MAD, with an electrostatic term of ours, relaxed 530 arrangements of a face on 1 cut of the crystal, with the inside held, and then 48 whole films. It also relaxed 6 starts made from the forms that like films take at another thickness or strain, in a smaller cell or in a like compound. This film comes from such a start. With steps from PET-MAD, r²SCAN+rVV10 relaxed 8 structures, and this is the lowest that keeps the phase. The others ended +0.21, +0.42, +0.44, +0.46, +0.46, +0.49 and +0.50 eV from it. No larger cell was searched, and no other phase unless this film or a like one fell into it. Every atom was free, with no symmetry. The other functionals' values are single points on that structure and on its crystal's. By our own marks, a film keeps its phase if at most a twentieth of its middle layers' bonds break, as few are new, and as vectors they lie within 0.42 Å of the crystal's on average. A bond that moves by over 1.2 Å counts as broken.", "known_errors": ["We have no measured energy for this sort of ending.", "The crystals' ionisation energies in HSE06, one-shot or self-consistent, against 9 from photoemission on oxides and GaN: 7% off on average (our mark is 10%), and 3 are too large in size; the changes between them are 71% off (mark 50%), and 24 of 27 go the right way. This missed our marks.", "A search with twice the effort, from another seed, found a lower form, by over 0.02 J/m², in 3 of 34 films with an ending or moved ions that keep their phase. The largest gain was 0.09 J/m², or 8% of their mean surface energy.", "The records give the forms so found, but a film with no such start may have missed as much.", "In PBEsol, Quantum ESPRESSO's energies for each area differ from VASP's by 1.1% on average, in 82 of our bare films.", "On average over the 319 of our bare ZrO2 films that had both, one-shot HSE06 differs from self-consistent HSE06 by 0.2% in the energy for each area, +0.05 eV (+0.6%) in the ionisation energy and +0.12 eV (+2.4%) in the gap."], "thickness_at_the_crystal's_density_nm": 1.42, "r²SCAN+rVV10_phase": "Of the 56 bonds that its middle has as cut, it has broken 0, and it has made 0 new. As vectors they lie 0.08 Å from the crystal's. The coordination there is 6.7. So it keeps its phase.", "energies": {"about": "The film's energy over that of its crystal and the gases, for the area of its two faces, so it's their mean. The cell takes up 4 O2, as free molecules at 0 K.", "surface_energy_J_per_m2": {"r²SCAN+rVV10": 2.026, "r²SCAN": 1.945, "PBEsol": 1.652, "LDA": 1.449, "one-shot HSE06": 2.031, "spread_as_percent_of_the_main_value": 29}, "the_compound's_usual_phase": "monoclinic (P2₁/c)", "the_film's_energy_over_that_phase's_crystal_and_the_gases_meV_per_cation": {"r²SCAN+rVV10": 624.8, "r²SCAN": 599.9, "PBEsol": 509.5, "LDA": 446.9, "one-shot HSE06": 626.5}, "coverage": "8.09 × (O added as a peroxide) per nm²", "energy_of_the_change_from_the_bare_film_eV": {"for": "each (O added as a peroxide)", "r²SCAN+rVV10": 0.356, "r²SCAN": 0.466, "PBEsol": 0.285, "LDA": -0.054, "one-shot HSE06": 0.608, "methods_agree_on_the_sign": "no"}}, "r²SCAN+rVV10_stress": {"about": "The film's stress beyond its crystal's, as the mean of its two faces. It's positive where a face would shrink, and x is along the cell's first axis.", "surface_stress_N_per_m": {"xx": -2.73, "yy": 1.73, "xy": -0.96}}, "levels_eV": {"the_top's_vacuum_over_the_bottom's": {"r²SCAN+rVV10": 0.0, "r²SCAN": 0.0, "PBEsol": 0.0, "LDA": 0.0}, "about_the_edges": "Against the vacuum beside each face. The film's own edges are its last filled and first empty levels, wherever in the film they lie. The crystal's edges are those of the bulk, placed by the mean potential at the middle layers' cations, so they leave out surface states and confinement.", "the_film's_own_edges": {"r²SCAN+rVV10": {"top": {"ionisation_energy": 7.33, "electron_affinity": 3.67}, "bottom": {"ionisation_energy": 7.33, "electron_affinity": 3.67}, "gap": 3.65}, "one-shot HSE06": {"top": {"ionisation_energy": 8.2, "electron_affinity": 3.11}, "bottom": {"ionisation_energy": 8.2, "electron_affinity": 3.11}, "gap": 5.08}}, "the_crystal's_edges": {"r²SCAN+rVV10": {"top": {"ionisation_energy": 7.83, "electron_affinity": 3.69}, "bottom": {"ionisation_energy": 7.83, "electron_affinity": 3.69}, "gap": 4.15}, "one-shot HSE06": {"top": {"ionisation_energy": 8.56, "electron_affinity": 3.25}, "bottom": {"ionisation_energy": 8.56, "electron_affinity": 3.25}, "gap": 5.31}}, "change_in_the_crystal's_ionisation_energy_from_the_bare_film_as_the_faces'_mean": {"r²SCAN+rVV10": 0.63, "one-shot HSE06": 0.63, "methods_agree_on_the_sign": "yes"}, "a_triplet's_energy_over_this_state_in_r²SCAN+rVV10": "about 3.7. "}, "r²SCAN+rVV10_structure": {"about": "Coordinations are Hoppe's effective ones, with their weighted bond lengths. An anion's charge is Bader's, with its hydrogens'. A face's anions are those down to 1.2 Å under its outer layer of cations.", "space_group_within_0.05_A": "P-1", "its_cut_leaves_two_like_faces": true, "the_crystal": {"coordination": 6.7, "bond_A": 2.143, "bader_charge_e": 2.67, "anions": ["4 O on 3 cations at 2.10 Å, -1.31 e", "4 O on 4 cations at 2.21 Å, -1.36 e"]}, "layers_of_cations_from_the_top": {"coordination": [7.1, 6.5, 6.7, 6.5, 7.1], "bond_A": [2.151, 2.134, 2.14, 2.134, 2.151], "bader_charge_e": [2.65, 2.67, 2.67, 2.67, 2.65]}, "spacings_between_them_A": [2.878, 2.851, 2.852, 2.878], "their_changes_from_the_crystal's_percent": [1.4, 0.5, 0.5, 1.4], "each_face's_anions_and_any_foreign_ones_inside": {"top": ["2 O on 3 cations at 2.07 Å, -1.28 e", "1 O on 4 cations at 2.20 Å, -1.36 e", "7 O of a peroxide on 2 cations at 2.21 Å, -0.67 e", "1 O of a peroxide on 3 cations at 2.24 Å, -0.75 e"], "bottom": ["2 O on 3 cations at 2.07 Å, -1.28 e", "1 O on 4 cations at 2.20 Å, -1.36 e", "7 O of a peroxide on 2 cations at 2.21 Å, -0.67 e", "1 O of a peroxide on 3 cations at 2.24 Å, -0.75 e"]}, "cell_A": [[7.328, 0.0, 0.0], [-3.15, 6.743, 0.0], [0.0, 0.0, 28.4]], "fractional_positions": {"O": "0.3956 0.8000 0.7539; 0.0210 0.9365 0.7481; 0.8717 0.3149 0.7472; 0.3625 0.2898 0.7393; 0.0683 0.3318 0.7326; 0.5402 0.2536 0.7288; 0.8422 0.7782 0.7269; 0.5147 0.8728 0.7101; 0.1364 0.6825 0.6850; 0.5736 0.5376 0.6758; 0.1111 0.1050 0.6642; 0.7933 0.2564 0.6578; 0.7169 0.9056 0.6386; 0.3659 0.0017 0.6340; 0.2931 0.5106 0.6252; 0.8773 0.6231 0.6228; 0.5308 0.3285 0.5827; 0.9451 0.1844 0.5748; 0.4832 0.8216 0.5664; 0.1335 0.9280 0.5603; 0.0656 0.5677 0.5420; 0.7112 0.6647 0.5324; 0.2639 0.3165 0.5249; 0.6639 0.1610 0.5187; 0.8998 0.9919 0.4814; 0.2998 0.8365 0.4751; 0.8526 0.4883 0.4676; 0.4983 0.5853 0.4580; 0.4303 0.2250 0.4397; 0.0806 0.3313 0.4336; 0.6187 0.9687 0.4252; 0.0329 0.8245 0.4173; 0.6865 0.5297 0.3772; 0.2706 0.6424 0.3748; 0.1979 0.1513 0.3660; 0.8469 0.2473 0.3614; 0.7701 0.8963 0.3423; 0.4527 0.0479 0.3358; 0.9901 0.6152 0.3243; 0.4272 0.4704 0.3150; 0.0489 0.2800 0.2899; 0.7215 0.3746 0.2731; 0.0234 0.8993 0.2713; 0.4951 0.8210 0.2673; 0.2010 0.8631 0.2608; 0.6918 0.8378 0.2528; 0.5427 0.2163 0.2519; 0.1681 0.3528 0.2461", "Zr": "0.2915 0.0015 0.7067; 0.3322 0.5520 0.7053; 0.8566 0.0560 0.7018; 0.8181 0.4995 0.6933; 0.1711 0.7136 0.6048; 0.6147 0.6448 0.6043; 0.6543 0.1116 0.5964; 0.2146 0.1862 0.5961; 0.9885 0.3085 0.5060; 0.5469 0.3746 0.5027; 0.0168 0.7784 0.4973; 0.5752 0.8444 0.4940; 0.3492 0.9667 0.4040; 0.9093 0.0412 0.4036; 0.9492 0.5080 0.3957; 0.3928 0.4394 0.3952; 0.7454 0.6532 0.3068; 0.7070 0.0967 0.2982; 0.2312 0.6007 0.2947; 0.2722 0.1514 0.2933"}}, "run_times": ["a crystal's r²SCAN+rVV10 relaxation in VASP, with steps from PET-MAD (12 atoms): 274 s on 16 vCPUs (AMD EPYC).", "a search of the faces with the learned potential PET-MAD, 5 runs (60 to 68 atoms): 219 to 366 s each on 16 vCPUs (AMD EPYC, Intel Xeon).", "a film's r²SCAN+rVV10 relaxation in VASP, with steps from PET-MAD, 9 runs (60 to 68 atoms): 709 to 1,185 s each on 16 vCPUs (AMD EPYC, Intel Xeon).", "relaxations with the learned potential PET-MAD, 4 runs (60 to 68 atoms): 36 to 59 s each on 8 vCPUs (AMD EPYC, Intel Xeon).", "a film's single points in VASP, in r²SCAN+rVV10, r²SCAN, PBEsol and the LDA, with Bader's charges by critic2, 2 runs (60 to 68 atoms): 962 to 1,332 s each on 16 vCPUs (AMD EPYC, Intel Xeon).", "a film's r²SCAN+rVV10 single point in VASP, as a triplet (68 atoms): 4,340 s on 16 vCPUs (AMD EPYC).", "a film's one-shot HSE06 single point in VASP, after one in r²SCAN+rVV10 (68 atoms): 1,009 s on 32 vCPUs (AMD EPYC).", "a crystal's single points in VASP, in r²SCAN+rVV10, r²SCAN, PBEsol and the LDA, with Bader's charges by critic2 (12 atoms): 274 s on 8 vCPUs (AMD EPYC).", "a crystal's one-shot HSE06 single point in VASP, after one in r²SCAN+rVV10, 2 runs (12 atoms): 165 to 197 s each on 8 vCPUs (AMD EPYC, Intel Xeon).", "a crystal's single points in VASP, in r²SCAN+rVV10, r²SCAN, PBEsol and the LDA, with Bader's charges by critic2 (12 atoms): 179 s on 16 vCPUs (AMD EPYC).", "a film's one-shot HSE06 single point in VASP, after one in r²SCAN+rVV10 (60 atoms): 1,140 s on 16 vCPUs (AMD EPYC).", "a molecule's r²SCAN+rVV10 relaxation in VASP, with steps from PET-MAD, and its single points in the other functionals (2 atoms): 832 s on 16 vCPUs (AMD EPYC)."]}